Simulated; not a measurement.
{"material": "ScAu on InGaP₂(001)", "family": "metallic compounds on III–V and II–VI semiconductors", "design": {"semiconductor": "InGaP2", "face": "(001)", "contact": "ScAu"}, "name": "ScAu on InGaP₂(001)", "semiconductor": "InGaP2", "semiconductor_face": "(001)", "contact": "ScAu", "contact_structure": "relaxed from COD 1510291", "contact_space_group": "Pm-3m", "spin": "none, so any magnetic order is left out", "terminating_element": null, "segregated_element": null, "method": "Periodic cells of alternating semiconductor and contact, each with two interfaces and its own orientation of the contact, which takes the strain. The learned potential PET-MAD chose each cell's endings and arrangement. Our DFT code then relaxed all but the semiconductor's middle in r²SCAN (PAW, 480 eV). A barrier joins r²SCAN's Fermi level to the bulk's HSE06 band edges through the electrostatic potential in that middle, with spin–orbit coupling in the valence edge. It and the interface energy are means of the cell's two interfaces. The interface energy is against the bulk semiconductor and the strained contact, whose strain energy is the learned potential's, at the chemical potentials given, which are in the middle of any range that is left free, and against the pure element for any added atoms. That with no reservoir has each cell at the potentials that favour it least, of those that the two crystals allow with the difference between the two mixed elements held as given. A relaxation has settled once its forces are under 0.12 eV/Å and the next step promises under 0.03 eV, or once they are under 0.35 eV/Å and two steps have gained under 0.03 eV.", "check_against_measurements": {"summary": "This method failed its comparison with measurements on such contacts. Against 47 published barriers of cleanly laid contacts on III–V crystals, nearly all pure metals and two on an antimony-covered face, it was 0.30 eV off (root mean square), and 0.19 eV too low on average. The difference between two contacts on one crystal was 0.22 eV off, which is worse than the 0.17 eV of predicting none, though the difference between two semiconductors under one metal did beat that. These compounds, the ordered alloys and interface energies are unchecked. So these values are this method's, and aren't known to be a real contact's.", "properties": {}}, "notes": ["every interface is clean and at 0 K; the search lets the outer 3 to 4 Å of each crystal mix, which for a reactive metal can take up most or all of the contact, as that may be only 11 Å thick", "the search is short and can miss the lowest arrangement, and the barriers have no image lowering or band bending", "the k-mesh is shifted to leave out the zone's centre, so states at a band's very edge aren't sampled; a negative barrier means that the Fermi level lies in the band, and its size is rough", "VASP supplied the band edges' small steps from the k-mesh to the true extrema, and the spin–orbit shift", "the two mixed elements' chemical potentials differ as the energies of formation of InP and GaP do, or as nearly as the contact allows", "InGaP₂ is an ordered crystal, which stands for the alloy with equal parts"], "caution": "Some of these results are doubtful; see the notes after them.", "electron_barrier_eV": 0.7, "hole_barrier_eV": 1.04, "hse06_band_gap_eV": 1.73, "interface_energy_J_per_m2": -0.16, "interface_energy_with_no_reservoir_J_per_m2": 0.5, "values_are": "means over the cells", "cells_without_a_result": 0, "barrier_standard_error_eV": 0.13, "barrier_standard_error_is": "from the difference between a cell's two interfaces", "chemical_potentials_against_the_elements_eV": {"In": -0.35, "Ga": -0.64, "P": -0.35, "Sc": -0.88, "Au": -0.88}, "cells": [{"contact_face": "(110)", "contact_strains_percent": [4.0, -5.0], "area_angstrom2": 80.1, "formula": "Au25Ga20In20P46Sc31", "electron_barrier_eV": 0.99, "hole_barrier_eV": 0.74, "interface_energy_J_per_m2": -0.26, "k_mesh": [6, 2, 1], "largest_force_eV_per_angstrom": 0.079, "relaxation_settled": true, "thickest_mixed_layer_angstrom": 3.9, "contact_atoms": 56, "contact_atoms_over_3.6_angstrom_from_the_semiconductors": 22, "structure_from_the_learned_potential": {"lattice_angstrom": [[4.002, 4.002, 0.0], [-12.006, 8.004, 0.0], [-4.746, 2.744, 38.346]], "species": ["Au", "Au", "Au", "Au", "Au", "Sc", "Sc", "Sc", "Sc", "Sc", "P", "P", "P", "P", "P", "Sc", "Sc", "Sc", "Sc", "Au", "Au", "Sc", "In", "In", "In", "In", "In", "P", "P", "P", "P", "P", "Ga", "Ga", "Ga", "Ga", "Ga", "P", "P", "P", "P", "P", "In", "In", "In", "In", "In", "P", "P", "P", "P", "P", "Ga", "Ga", "Ga", "Ga", "Ga", "P", "P", "P", "P", "P", "In", "In", "In", "In", "In", "P", "P", "P", "P", "P", "Ga", "Ga", "Ga", "Ga", "Ga", "P", "P", "P", "P", "P", "In", "In", "In", "In", "In", "P", "P", "P", "P", "P", "Ga", "Ga", "Ga", "Sc", "Ga", "P", "Ga", "P", "P", "Sc", "Au", "Sc", "Sc", "Sc", "Sc", "Au", "Au", "P", "P", "P", "Sc", "Sc", "Sc", "Au", "Au", "Sc", "Au", "Au", "Sc", "Au", "Sc", "Au", "Sc", "Au", "Sc", "Au", "Sc", "Au", "Sc", "Au", "Sc", "Au", "Sc", "Au", "Sc", "Au", "Sc", "Au", "Sc", "Au"], "cartesian_positions_angstrom": [[-1.964, 1.883, -15.497], [-10.293, 9.095, -15.362], [-0.9, 6.762, -15.293], [-3.914, 7.405, -15.316], [-7.466, 8.467, -15.265], [-5.3, 10.19, -15.176], [-6.086, 5.646, -14.958], [-2.845, 4.719, -14.757], [0.238, 3.597, -14.758], [-8.525, 11.451, -14.675], [-0.799, 5.262, -13.092], [-4.246, 5.982, -12.966], [0.332, 1.431, -12.992], [-7.75, 5.88, -12.918], [-7.334, 9.929, -12.996], [-2.248, 1.999, -12.816], [-9.352, 8.046, -12.627], [-1.953, 7.639, -12.563], [-5.708, 8.021, -12.436], [1.32, 3.473, -11.898], [-2.965, 4.316, -11.538], [-8.112, 11.655, -11.089], [-5.931, 6.38, -9.894], [-5.787, 9.85, -9.945], [-2.17, 2.134, -9.914], [-9.979, 9.457, -9.889], [-1.983, 6.597, -9.826], [-7.953, 10.074, -8.434], [-0.043, 1.944, -8.429], [-3.966, 5.996, -8.307], [-0.048, 6.002, -8.273], [-7.903, 5.994, -8.285], [-8.0, 8.023, -7.053], [-3.975, 4.007, -6.988], [-3.979, 7.987, -6.984], [-0.044, 0.013, -7.03], [-0.008, 3.978, -7.051], [-10.019, 8.015, -5.745], [-1.98, 8.006, -5.689], [-6.01, 8.023, -5.718], [1.981, 3.985, -5.724], [-1.976, 3.986, -5.705], [-6.003, 10.005, -4.164], [-2.001, 6.003, -4.164], [-6.003, 6.003, -4.164], [2.001, 2.001, -4.164], [-2.001, 2.001, -4.164], [-8.004, 6.003, -2.616], [0.0, 6.003, -2.616], [-4.002, 6.003, -2.616], [-8.004, 10.005, -2.616], [0.0, 2.001, -2.616], [-8.004, 8.004, -1.308], [-4.002, 4.002, -1.308], [-4.002, 8.004, -1.308], [0.0, 0.0, -1.308], [0.0, 4.002, -1.308], [-10.005, 8.004, 0.0], [-2.001, 8.004, 0.0], [-6.003, 8.004, 0.0], [2.001, 4.002, 0.0], [-2.001, 4.002, 0.0], [-6.003, 10.005, 1.549], [-2.001, 6.003, 1.549], [-6.003, 6.003, 1.549], [2.001, 2.001, 1.549], [-2.001, 2.001, 1.549], [-8.004, 6.003, 3.098], [0.0, 6.003, 3.098], [-4.002, 6.003, 3.098], [-8.004, 10.005, 3.098], [0.0, 2.001, 3.098], [-8.004, 8.004, 4.406], [-4.002, 4.002, 4.406], [-4.002, 8.004, 4.406], [0.0, 0.0, 4.406], [0.0, 4.002, 4.406], [-10.029, 8.044, 5.688], [-1.985, 8.001, 5.705], [-6.0, 7.95, 5.696], [1.998, 3.987, 5.716], [-1.991, 3.988, 5.758], [-6.075, 10.003, 7.134], [1.837, 2.007, 7.298], [-5.934, 5.966, 7.293], [-1.974, 6.042, 7.28], [-1.963, 1.937, 7.317], [-8.08, 5.964, 8.647], [-8.052, 9.934, 8.709], [0.032, 6.214, 8.889], [-3.945, 5.992, 8.918], [-0.05, 2.134, 8.982], [-8.032, 11.976, 9.871], [-8.08, 7.926, 9.952], [-3.978, 8.059, 10.056], [-2.723, 4.047, 10.192], [-0.092, 5.356, 11.125], [-10.086, 7.822, 11.227], [-5.957, 4.84, 11.277], [-6.099, 7.503, 11.408], [2.304, 4.32, 11.552], [1.162, 2.071, 12.29], [-3.969, 3.754, 12.624], [-8.434, 7.074, 12.92], [-1.738, 5.382, 13.411], [-4.835, 6.432, 13.5], [-2.243, 1.689, 13.641], [-8.212, 11.666, 13.694], [-6.082, 8.951, 13.668], [-2.493, 8.021, 13.667], [-0.178, 3.482, 14.104], [-8.978, 9.265, 14.062], [1.487, 2.416, 15.777], [-3.966, 9.015, 15.685], [-4.769, 3.967, 15.716], [0.488, 5.366, 16.277], [-8.997, 7.776, 16.238], [-7.206, 10.04, 15.889], [-2.971, 6.135, 16.095], [-6.027, 7.076, 16.095], [-1.635, 3.488, 16.307], [3.342, 4.6, 16.392], [-4.508, 6.658, 18.417], [-6.432, 4.57, 18.062], [-1.259, 5.941, 18.491], [-3.412, 4.078, 18.413], [-7.568, 7.423, 18.52], [-5.545, 9.396, 18.107], [-10.753, 8.177, 18.482], [-8.885, 10.287, 18.297], [1.918, 4.973, 18.706], [0.136, 2.845, 18.346], [-4.905, 4.305, 20.787], [-2.851, 6.23, 21.087], [-1.632, 3.504, 20.687], [0.166, 5.646, 21.046], [-4.116, 9.002, 20.621], [-6.067, 7.008, 21.105], [-7.196, 9.744, 20.728], [-9.191, 7.774, 21.056], [1.473, 2.503, 20.891], [-0.334, 0.298, 20.912]]}, "structure_relaxed_in_r2scan": {"lattice_angstrom": [[4.002, 4.002, 0.0], [-12.006, 8.004, 0.0], [-4.732, 2.732, 38.325]], "species": ["Au", "Au", "Au", "Au", "Au", "Sc", "Sc", "Sc", "Sc", "Sc", "P", "P", "P", "P", "P", "Sc", "Sc", "Sc", "Sc", "Au", "Au", "Sc", "In", "In", "In", "In", "In", "P", "P", "P", "P", "P", "Ga", "Ga", "Ga", "Ga", "Ga", "P", "P", "P", "P", "P", "In", "In", "In", "In", "In", "P", "P", "P", "P", "P", "Ga", "Ga", "Ga", "Ga", "Ga", "P", "P", "P", "P", "P", "In", "In", "In", "In", "In", "P", "P", "P", "P", "P", "Ga", "Ga", "Ga", "Ga", "Ga", "P", "P", "P", "P", "P", "In", "In", "In", "In", "In", "P", "P", "P", "P", "P", "Ga", "Ga", "Ga", "Sc", "Ga", "P", "Ga", "P", "P", "Sc", "Au", "Sc", "Sc", "Sc", "Sc", "Au", "Au", "P", "P", "P", "Sc", "Sc", "Sc", "Au", "Au", "Sc", "Au", "Au", "Sc", "Au", "Sc", "Au", "Sc", "Au", "Sc", "Au", "Sc", "Au", "Sc", "Au", "Sc", "Au", "Sc", "Au", "Sc", "Au", "Sc", "Au", "Sc", "Au"], "cartesian_positions_angstrom": [[-1.965, 1.951, -15.486], [-10.353, 9.095, -15.344], [-0.933, 6.805, -15.37], [-3.937, 7.446, -15.354], [-7.533, 8.48, -15.21], [-5.3, 10.164, -15.096], [-6.131, 5.729, -14.955], [-2.883, 4.762, -14.793], [0.217, 3.663, -14.804], [-8.598, 11.449, -14.634], [-0.804, 5.392, -13.219], [-4.268, 5.937, -12.936], [0.336, 1.446, -13.106], [-7.715, 5.909, -12.728], [-7.268, 9.951, -13.022], [-2.265, 1.978, -12.794], [-9.303, 8.133, -12.628], [-2.064, 7.624, -12.616], [-5.676, 8.033, -12.454], [1.488, 3.354, -12.063], [-3.222, 4.223, -11.414], [-8.061, 11.761, -11.121], [-5.906, 6.642, -9.85], [-5.785, 10.019, -9.989], [-2.166, 2.077, -9.891], [-9.959, 9.536, -9.885], [-1.949, 6.429, -9.918], [-7.931, 10.045, -8.421], [-0.028, 1.928, -8.41], [-3.951, 5.996, -8.319], [-0.059, 5.975, -8.256], [-7.89, 6.005, -8.323], [-7.992, 8.009, -7.043], [-3.994, 4.003, -6.999], [-3.958, 7.992, -7.004], [-0.035, -0.013, -7.032], [-0.005, 3.963, -7.034], [-10.01, 8.012, -5.74], [-1.983, 8.006, -5.688], [-5.99, 8.019, -5.72], [1.987, 3.983, -5.716], [-1.99, 3.984, -5.709], [-6.003, 10.005, -4.164], [-2.001, 6.003, -4.164], [-6.003, 6.003, -4.164], [2.001, 2.001, -4.164], [-2.001, 2.001, -4.164], [-8.004, 6.003, -2.616], [0.0, 6.003, -2.616], [-4.002, 6.003, -2.616], [-8.004, 10.005, -2.616], [0.0, 2.001, -2.616], [-8.004, 8.004, -1.308], [-4.002, 4.002, -1.308], [-4.002, 8.004, -1.308], [0.0, 0.0, -1.308], [0.0, 4.002, -1.308], [-10.005, 8.004, 0.0], [-2.001, 8.004, 0.0], [-6.003, 8.004, 0.0], [2.001, 4.002, 0.0], [-2.001, 4.002, 0.0], [-6.003, 10.005, 1.549], [-2.001, 6.003, 1.549], [-6.003, 6.003, 1.549], [2.001, 2.001, 1.549], [-2.001, 2.001, 1.549], [-8.004, 6.003, 3.098], [0.0, 6.003, 3.098], [-4.002, 6.003, 3.098], [-8.004, 10.005, 3.098], [0.0, 2.001, 3.098], [-8.004, 8.004, 4.406], [-4.002, 4.002, 4.406], [-4.002, 8.004, 4.406], [0.0, 0.0, 4.406], [0.0, 4.002, 4.406], [-10.029, 8.047, 5.689], [-1.988, 8.003, 5.712], [-6.001, 7.954, 5.704], [1.997, 3.992, 5.715], [-1.993, 3.992, 5.748], [-6.085, 10.01, 7.14], [1.838, 2.013, 7.3], [-5.955, 5.968, 7.302], [-1.987, 6.031, 7.285], [-1.967, 1.952, 7.312], [-8.099, 5.975, 8.665], [-8.058, 9.938, 8.721], [0.028, 6.233, 8.875], [-3.962, 5.986, 8.929], [-0.055, 2.143, 8.977], [-8.057, 11.992, 9.874], [-8.074, 7.934, 9.97], [-3.983, 8.058, 10.085], [-2.738, 4.057, 10.198], [-0.079, 5.331, 11.085], [-10.096, 7.779, 11.227], [-5.968, 4.875, 11.31], [-6.13, 7.473, 11.455], [2.289, 4.263, 11.552], [1.197, 1.998, 12.336], [-3.938, 3.79, 12.652], [-8.492, 7.046, 12.943], [-1.714, 5.393, 13.37], [-4.811, 6.433, 13.534], [-2.208, 1.707, 13.604], [-8.214, 11.771, 13.707], [-6.112, 8.89, 13.713], [-2.427, 7.987, 13.661], [-0.124, 3.562, 14.11], [-8.844, 9.32, 14.035], [1.479, 2.313, 15.76], [-3.968, 8.998, 15.654], [-4.789, 3.97, 15.781], [0.483, 5.329, 16.205], [-8.94, 7.763, 16.136], [-7.186, 10.126, 15.922], [-3.007, 6.155, 16.17], [-5.979, 6.999, 16.133], [-1.692, 3.508, 16.285], [3.324, 4.618, 16.371], [-4.489, 6.673, 18.489], [-6.452, 4.591, 18.047], [-1.217, 5.922, 18.468], [-3.38, 4.108, 18.473], [-7.582, 7.418, 18.467], [-5.514, 9.33, 18.074], [-10.709, 8.213, 18.477], [-8.914, 10.39, 18.292], [1.924, 5.005, 18.675], [0.125, 2.874, 18.292], [-4.922, 4.277, 20.773], [-2.819, 6.161, 21.075], [-1.651, 3.477, 20.699], [0.174, 5.619, 21.101], [-4.087, 9.093, 20.612], [-6.053, 7.082, 21.075], [-7.213, 9.753, 20.649], [-9.21, 7.816, 21.083], [1.464, 2.558, 20.877], [-0.317, 0.311, 20.834]]}}, {"contact_face": "(110)", "contact_strains_percent": [2.4, -3.5], "area_angstrom2": 96.1, "formula": "Au32Ga24In24P54Sc38", "electron_barrier_eV": 0.79, "hole_barrier_eV": 0.94, "interface_energy_J_per_m2": -0.1, "rough_electron_barriers_at_the_semiconductors_upper_and_lower_faces_from_the_field_in_its_middle_eV": [0.34, 1.24], "k_mesh": [6, 2, 1], "largest_force_eV_per_angstrom": 0.082, "relaxation_settled": true, "thickest_mixed_layer_angstrom": 2.4, "contact_atoms": 70, "contact_atoms_over_3.6_angstrom_from_the_semiconductors": 37, "structure_from_the_learned_potential": {"lattice_angstrom": [[4.002, 4.002, 0.0], [-12.006, 12.006, 0.0], [-3.397, 6.237, 38.814]], "species": ["Au", "Au", "Sc", "Sc", "Sc", "Sc", "Au", "Sc", "Au", "Au", "Au", "Sc", "P", "P", "Au", "Au", "Sc", "Sc", "Sc", "Sc", "Au", "Sc", "Sc", "P", "P", "P", "P", "In", "In", "In", "In", "In", "In", "P", "P", "P", "P", "P", "P", "Ga", "Ga", "Ga", "Ga", "Ga", "Ga", "P", "P", "P", "P", "P", "P", "In", "In", "In", "In", "In", "In", "P", "P", "P", "P", "P", "P", "Ga", "Ga", "Ga", "Ga", "Ga", "Ga", "P", "P", "P", "P", "P", "P", "In", "In", "In", "In", "In", "In", "P", "P", "P", "P", "P", "P", "Ga", "Ga", "Ga", "Ga", "Ga", "Ga", "P", "P", "P", "P", "P", "P", "In", "In", "In", "In", "In", "In", "P", "P", "P", "P", "P", "P", "Ga", "Ga", "Ga", "Ga", "Ga", "Ga", "Sc", "Sc", "P", "P", "P", "P", "P", "Sc", "Sc", "Au", "Sc", "Sc", "Sc", "Au", "Au", "Au", "Sc", "P", "Au", "Au", "Sc", "Au", "Sc", "Au", "Au", "Sc", "Au", "Sc", "Sc", "Au", "Sc", "Sc", "Au", "Sc", "Au", "Sc", "Au", "Sc", "Au", "Sc", "Au", "Sc", "Au", "Sc", "Au", "Sc", "Au", "Sc", "Au", "Sc", "Au", "Sc", "Au", "Sc", "Au"], "cartesian_positions_angstrom": [[-8.383, 13.382, -16.062], [0.814, 5.897, -15.318], [-1.46, 4.277, -15.402], [-3.857, 10.402, -15.642], [-10.704, 11.695, -15.747], [-4.404, 5.554, -15.388], [-2.572, 7.851, -15.375], [-7.358, 10.568, -15.671], [-5.592, 12.772, -15.376], [-5.618, 8.158, -15.533], [-0.415, 1.705, -14.658], [1.876, 3.236, -14.81], [-2.724, 5.2, -13.354], [-9.375, 10.885, -13.628], [-2.488, 10.115, -13.331], [-5.504, 10.333, -13.468], [-7.676, 12.986, -13.24], [-0.41, 7.112, -13.088], [-7.997, 8.694, -12.813], [-3.951, 7.69, -12.818], [1.688, 5.216, -12.492], [-11.236, 12.404, -12.476], [-0.722, 3.681, -12.348], [2.464, 2.662, -12.22], [-6.011, 8.013, -11.337], [-1.958, 7.865, -11.234], [-6.088, 12.166, -11.376], [-2.109, 2.409, -9.975], [-1.93, 5.577, -9.893], [-10.083, 10.386, -9.918], [-9.956, 13.446, -9.845], [-6.021, 10.12, -9.813], [-1.964, 9.954, -9.773], [-0.032, 2.02, -8.452], [0.033, 6.02, -8.304], [-3.925, 5.978, -8.302], [-8.025, 13.994, -8.315], [-8.07, 10.043, -8.331], [-4.008, 10.022, -8.294], [-8.016, 8.035, -7.024], [-8.005, 12.009, -6.99], [-3.991, 4.002, -6.987], [-3.986, 7.995, -7.021], [-0.062, 0.031, -7.065], [0.059, 3.995, -7.058], [-6.002, 12.007, -5.699], [-10.042, 12.01, -5.73], [-1.997, 8.006, -5.697], [-6.003, 8.006, -5.723], [2.004, 3.999, -5.703], [-1.958, 3.996, -5.721], [-6.003, 10.005, -4.164], [-10.005, 10.005, -4.164], [-2.001, 6.003, -4.164], [-6.003, 6.003, -4.164], [-10.005, 14.007, -4.164], [-2.001, 2.001, -4.164], [-4.002, 10.005, -2.616], [-8.004, 10.005, -2.616], [0.0, 6.003, -2.616], [-4.002, 6.003, -2.616], [-8.004, 14.007, -2.616], [0.0, 2.001, -2.616], [-8.004, 8.004, -1.308], [-8.004, 12.006, -1.308], [-4.002, 4.002, -1.308], [-4.002, 8.004, -1.308], [0.0, 0.0, -1.308], [0.0, 4.002, -1.308], [-6.003, 12.006, 0.0], [-10.005, 12.006, 0.0], [-2.001, 8.004, 0.0], [-6.003, 8.004, 0.0], [2.001, 4.002, 0.0], [-2.001, 4.002, 0.0], [-6.003, 10.005, 1.549], [-10.005, 10.005, 1.549], [-2.001, 6.003, 1.549], [-6.003, 6.003, 1.549], [-10.005, 14.007, 1.549], [-2.001, 2.001, 1.549], [-4.002, 10.005, 3.098], [-8.004, 10.005, 3.098], [0.0, 6.003, 3.098], [-4.002, 6.003, 3.098], [-8.004, 14.007, 3.098], [0.0, 2.001, 3.098], [-8.004, 8.004, 4.406], [-8.004, 12.006, 4.406], [-4.002, 4.002, 4.406], [-4.002, 8.004, 4.406], [0.0, 0.0, 4.406], [0.0, 4.002, 4.406], [-6.003, 11.961, 5.741], [-10.003, 11.98, 5.721], [-2.008, 8.012, 5.71], [-6.003, 7.976, 5.718], [1.998, 3.996, 5.763], [-1.993, 4.054, 5.696], [1.878, 6.087, 7.216], [-9.999, 9.976, 7.238], [1.953, 1.946, 7.262], [-5.884, 9.941, 7.284], [-2.065, 6.034, 7.273], [-2.027, 9.987, 7.285], [-7.963, 9.869, 8.764], [-0.098, 2.014, 8.822], [-7.986, 13.962, 8.87], [-0.08, 6.313, 8.852], [-4.042, 6.064, 8.84], [-3.954, 9.865, 8.943], [2.874, 4.063, 9.881], [0.279, 4.294, 9.86], [-7.758, 11.766, 10.068], [-7.835, 7.915, 10.106], [-0.365, 8.341, 10.387], [-3.62, 7.85, 10.394], [-7.089, 14.318, 11.381], [0.984, 2.121, 11.284], [-5.825, 12.049, 11.486], [-6.002, 7.938, 11.602], [-9.326, 12.25, 11.789], [-0.655, 4.196, 12.097], [3.297, 4.158, 12.21], [-1.529, 6.714, 12.212], [-4.229, 10.523, 12.946], [-3.101, 4.026, 13.032], [-7.597, 11.27, 13.509], [-4.709, 6.369, 13.189], [1.354, 5.162, 13.57], [-8.898, 14.055, 13.827], [-5.445, 13.07, 14.043], [-6.514, 8.75, 13.919], [-10.839, 11.987, 14.203], [-2.786, 8.488, 13.702], [0.131, 2.533, 13.918], [-6.129, 10.875, 15.98], [-1.002, 7.604, 15.437], [-6.177, 6.387, 15.666], [-1.773, 3.61, 15.664], [3.332, 4.976, 16.144], [-9.058, 11.124, 16.177], [-4.436, 8.679, 15.788], [-3.354, 5.903, 15.963], [-7.329, 13.43, 16.138], [-7.869, 8.558, 16.356], [0.437, 5.31, 16.21], [1.689, 2.67, 16.232], [1.833, 4.993, 18.548], [-0.328, 3.125, 18.276], [-10.897, 12.027, 18.202], [-8.817, 13.956, 18.593], [-1.559, 5.653, 18.221], [0.452, 7.639, 18.249], [-4.31, 10.31, 18.744], [-6.574, 8.623, 19.073], [-4.885, 6.51, 18.231], [-2.532, 8.259, 17.799], [-7.547, 11.281, 18.549], [-5.556, 13.318, 18.748], [1.324, 2.563, 20.678], [3.552, 4.346, 20.628], [-7.333, 13.778, 20.982], [-9.401, 11.832, 20.774], [-1.882, 3.21, 20.763], [-0.127, 5.441, 20.717], [-4.757, 7.9, 21.324], [-3.117, 10.28, 21.237], [-1.467, 8.15, 20.534], [-3.166, 5.765, 20.46], [-8.082, 9.133, 21.366], [-6.079, 11.122, 20.952]]}, "structure_relaxed_in_r2scan": {"lattice_angstrom": [[4.002, 4.002, 0.0], [-12.006, 12.006, 0.0], [-3.364, 6.208, 38.772]], "species": ["Au", "Au", "Sc", "Sc", "Sc", "Sc", "Au", "Sc", "Au", "Au", "Au", "Sc", "P", "P", "Au", "Au", "Sc", "Sc", "Sc", "Sc", "Au", "Sc", "Sc", "P", "P", "P", "P", "In", "In", "In", "In", "In", "In", "P", "P", "P", "P", "P", "P", "Ga", "Ga", "Ga", "Ga", "Ga", "Ga", "P", "P", "P", "P", "P", "P", "In", "In", "In", "In", "In", "In", "P", "P", "P", "P", "P", "P", "Ga", "Ga", "Ga", "Ga", "Ga", "Ga", "P", "P", "P", "P", "P", "P", "In", "In", "In", "In", "In", "In", "P", "P", "P", "P", "P", "P", "Ga", "Ga", "Ga", "Ga", "Ga", "Ga", "P", "P", "P", "P", "P", "P", "In", "In", "In", "In", "In", "In", "P", "P", "P", "P", "P", "P", "Ga", "Ga", "Ga", "Ga", "Ga", "Ga", "Sc", "Sc", "P", "P", "P", "P", "P", "Sc", "Sc", "Au", "Sc", "Sc", "Sc", "Au", "Au", "Au", "Sc", "P", "Au", "Au", "Sc", "Au", "Sc", "Au", "Au", "Sc", "Au", "Sc", "Sc", "Au", "Sc", "Sc", "Au", "Sc", "Au", "Sc", "Au", "Sc", "Au", "Sc", "Au", "Sc", "Au", "Sc", "Au", "Sc", "Au", "Sc", "Au", "Sc", "Au", "Sc", "Au", "Sc", "Au"], "cartesian_positions_angstrom": [[-8.415, 13.372, -16.04], [0.83, 5.853, -15.303], [-1.484, 4.274, -15.411], [-3.88, 10.447, -15.647], [-10.712, 11.681, -15.718], [-4.388, 5.589, -15.395], [-2.583, 7.932, -15.372], [-7.37, 10.588, -15.643], [-5.631, 12.812, -15.359], [-5.631, 8.176, -15.594], [-0.388, 1.692, -14.668], [1.885, 3.244, -14.768], [-2.743, 5.213, -13.345], [-9.396, 10.841, -13.573], [-2.497, 10.138, -13.347], [-5.492, 10.307, -13.463], [-7.665, 12.937, -13.204], [-0.5, 7.118, -13.161], [-7.988, 8.656, -12.82], [-3.985, 7.719, -12.84], [1.651, 5.261, -12.52], [-11.264, 12.416, -12.478], [-0.743, 3.717, -12.385], [2.497, 2.648, -12.228], [-6.022, 7.984, -11.313], [-1.979, 7.839, -11.232], [-6.068, 12.164, -11.339], [-2.09, 2.436, -9.992], [-1.922, 5.561, -9.915], [-10.069, 10.388, -9.927], [-9.939, 13.438, -9.843], [-6.012, 10.11, -9.808], [-1.958, 9.918, -9.774], [-0.021, 2.012, -8.433], [0.041, 6.012, -8.312], [-3.914, 5.956, -8.302], [-8.013, 13.992, -8.304], [-8.063, 10.042, -8.321], [-4.0, 10.005, -8.284], [-8.011, 8.026, -7.025], [-7.995, 12.009, -6.987], [-3.991, 3.982, -6.989], [-3.984, 7.975, -7.023], [-0.057, 0.028, -7.061], [0.068, 3.992, -7.06], [-5.996, 12.008, -5.693], [-10.037, 12.01, -5.723], [-1.997, 8.003, -5.694], [-6.001, 8.004, -5.717], [2.009, 4.001, -5.694], [-1.954, 3.996, -5.717], [-6.003, 10.005, -4.164], [-10.005, 10.005, -4.164], [-2.001, 6.003, -4.164], [-6.003, 6.003, -4.164], [-10.005, 14.007, -4.164], [-2.001, 2.001, -4.164], [-4.002, 10.005, -2.616], [-8.004, 10.005, -2.616], [0.0, 6.003, -2.616], [-4.002, 6.003, -2.616], [-8.004, 14.007, -2.616], [0.0, 2.001, -2.616], [-8.004, 8.004, -1.308], [-8.004, 12.006, -1.308], [-4.002, 4.002, -1.308], [-4.002, 8.004, -1.308], [0.0, 0.0, -1.308], [0.0, 4.002, -1.308], [-6.003, 12.006, 0.0], [-10.005, 12.006, 0.0], [-2.001, 8.004, 0.0], [-6.003, 8.004, 0.0], [2.001, 4.002, 0.0], [-2.001, 4.002, 0.0], [-6.003, 10.005, 1.549], [-10.005, 10.005, 1.549], [-2.001, 6.003, 1.549], [-6.003, 6.003, 1.549], [-10.005, 14.007, 1.549], [-2.001, 2.001, 1.549], [-4.002, 10.005, 3.098], [-8.004, 10.005, 3.098], [0.0, 6.003, 3.098], [-4.002, 6.003, 3.098], [-8.004, 14.007, 3.098], [0.0, 2.001, 3.098], [-8.004, 8.004, 4.406], [-8.004, 12.006, 4.406], [-4.002, 4.002, 4.406], [-4.002, 8.004, 4.406], [0.0, 0.0, 4.406], [0.0, 4.002, 4.406], [-5.996, 11.961, 5.742], [-10.001, 11.982, 5.717], [-2.009, 8.02, 5.71], [-6.0, 7.975, 5.72], [1.994, 3.993, 5.773], [-1.991, 4.06, 5.682], [1.896, 6.096, 7.21], [-9.984, 9.981, 7.252], [1.963, 1.932, 7.295], [-5.862, 9.938, 7.301], [-2.062, 6.029, 7.268], [-2.015, 9.993, 7.31], [-7.939, 9.87, 8.768], [-0.095, 2.022, 8.839], [-7.967, 13.972, 8.871], [-0.064, 6.338, 8.807], [-4.015, 6.054, 8.854], [-3.938, 9.858, 8.974], [2.884, 4.054, 9.828], [0.269, 4.319, 9.824], [-7.734, 11.779, 10.066], [-7.823, 7.919, 10.128], [-0.4, 8.305, 10.381], [-3.606, 7.821, 10.443], [-7.077, 14.311, 11.414], [1.008, 2.151, 11.291], [-5.828, 12.043, 11.506], [-6.007, 7.903, 11.612], [-9.342, 12.263, 11.744], [-0.641, 4.233, 12.051], [3.283, 4.165, 12.171], [-1.519, 6.717, 12.303], [-4.242, 10.524, 12.98], [-3.1, 4.01, 13.086], [-7.619, 11.309, 13.517], [-4.722, 6.364, 13.204], [1.319, 5.12, 13.597], [-9.014, 14.081, 13.797], [-5.428, 13.094, 13.991], [-6.518, 8.778, 13.879], [-10.89, 11.986, 14.188], [-2.769, 8.536, 13.737], [0.028, 2.547, 13.871], [-6.119, 10.89, 15.917], [-1.017, 7.66, 15.524], [-6.192, 6.412, 15.663], [-1.809, 3.569, 15.729], [3.324, 4.96, 16.128], [-9.044, 11.128, 16.118], [-4.469, 8.65, 15.818], [-3.363, 5.911, 15.975], [-7.344, 13.462, 16.096], [-7.895, 8.579, 16.304], [0.404, 5.305, 16.207], [1.633, 2.662, 16.199], [1.842, 4.964, 18.517], [-0.354, 3.148, 18.282], [-10.863, 12.044, 18.175], [-8.776, 13.948, 18.58], [-1.591, 5.641, 18.224], [0.445, 7.598, 18.277], [-4.302, 10.346, 18.706], [-6.561, 8.643, 19.05], [-4.902, 6.455, 18.246], [-2.572, 8.239, 17.834], [-7.523, 11.292, 18.479], [-5.576, 13.378, 18.7], [1.365, 2.589, 20.656], [3.608, 4.331, 20.57], [-7.295, 13.799, 20.95], [-9.344, 11.845, 20.759], [-1.87, 3.157, 20.766], [-0.111, 5.382, 20.668], [-4.758, 7.901, 21.275], [-3.118, 10.264, 21.192], [-1.482, 8.108, 20.552], [-3.175, 5.724, 20.468], [-8.062, 9.127, 21.361], [-6.107, 11.16, 20.912]]}}, {"contact_face": "(111)", "contact_strains_percent": [0.3, -3.5], "area_angstrom2": 96.1, "formula": "Au30Ga24In24P55Sc37", "electron_barrier_eV": 0.49, "hole_barrier_eV": 1.25, "interface_energy_J_per_m2": -0.15, "rough_electron_barriers_at_the_semiconductors_upper_and_lower_faces_from_the_field_in_its_middle_eV": [0.41, 0.56], "k_mesh": [4, 2, 1], "largest_force_eV_per_angstrom": 0.074, "relaxation_settled": true, "thickest_mixed_layer_angstrom": 2.7, "contact_atoms": 67, "contact_atoms_over_3.6_angstrom_from_the_semiconductors": 34, "structure_from_the_learned_potential": {"lattice_angstrom": [[-8.004, 0.0, 0.0], [-4.002, -12.006, 0.0], [1.97, -0.444, 37.693]], "species": ["Au", "Au", "Au", "Au", "Au", "Sc", "Sc", "Sc", "Sc", "Sc", "Au", "Au", "Au", "Au", "Au", "Sc", "Sc", "Sc", "Sc", "Sc", "P", "P", "P", "P", "P", "P", "Sc", "In", "In", "In", "In", "In", "In", "P", "P", "P", "P", "P", "P", "Ga", "Ga", "Ga", "Ga", "Ga", "Ga", "P", "P", "P", "P", "P", "P", "In", "In", "In", "In", "In", "In", "P", "P", "P", "P", "P", "P", "Ga", "Ga", "Ga", "Ga", "Ga", "Ga", "P", "P", "P", "P", "P", "P", "In", "In", "In", "In", "In", "In", "P", "P", "P", "P", "P", "P", "Ga", "Ga", "Ga", "Ga", "Ga", "Ga", "P", "P", "P", "P", "P", "P", "In", "In", "In", "In", "In", "In", "P", "P", "P", "P", "P", "P", "Ga", "Ga", "Ga", "Ga", "Ga", "Sc", "P", "Sc", "P", "Ga", "Sc", "P", "P", "P", "P", "Sc", "Sc", "Sc", "Au", "P", "Au", "Au", "Au", "Au", "Sc", "Sc", "Sc", "Sc", "Sc", "Au", "Au", "Au", "Au", "Au", "Sc", "Sc", "Sc", "Sc", "Sc", "Au", "Au", "Au", "Au", "Au", "Sc", "Sc", "Sc", "Sc", "Sc", "Au", "Au", "Au", "Au", "Au", "Sc", "Sc", "Sc", "Sc", "Sc"], "cartesian_positions_angstrom": [[-4.991, -5.515, -15.858], [-4.945, -10.346, -15.812], [-8.93, -3.084, -15.812], [-9.012, -7.831, -15.673], [-4.881, -0.701, -15.594], [-10.257, -10.276, -14.893], [-6.32, -7.917, -14.89], [-2.211, -0.671, -14.631], [-6.268, -3.093, -14.751], [-2.367, -5.487, -14.722], [-7.654, -5.488, -14.349], [-7.547, -10.276, -14.255], [-7.523, -0.677, -14.209], [-3.632, -7.89, -14.203], [-3.532, -2.985, -14.098], [-4.898, -10.243, -12.781], [-5.338, -5.689, -12.751], [-8.968, -8.098, -12.614], [-4.942, -0.59, -12.545], [-8.774, -2.95, -12.498], [-2.967, -4.724, -12.292], [-10.356, -10.391, -12.225], [-6.024, -3.071, -12.029], [-8.915, -5.513, -12.066], [-6.413, -8.211, -11.891], [-2.347, -0.3, -11.796], [-4.225, -3.96, -10.196], [-6.16, -6.182, -10.009], [-6.172, -10.18, -10.022], [-6.112, -1.195, -9.927], [-1.878, -2.15, -9.868], [-10.12, -9.458, -9.846], [-9.916, -6.588, -9.81], [-4.001, -5.958, -8.392], [-4.034, -2.038, -8.381], [-4.132, -9.984, -8.417], [-8.093, -10.039, -8.39], [-7.938, -1.921, -8.286], [-7.974, -6.056, -8.276], [-7.986, -8.052, -6.998], [-7.924, -3.982, -7.049], [-4.053, -8.013, -7.044], [-3.933, -3.989, -6.972], [-8.045, -12.006, -7.041], [-0.037, 0.053, -7.002], [-10.03, -8.015, -5.747], [-1.921, -4.0, -5.728], [-6.004, -8.006, -5.706], [-5.952, -4.007, -5.715], [-10.028, -11.998, -5.723], [-6.046, -12.002, -5.729], [-10.005, -10.005, -4.164], [-2.001, -6.003, -4.164], [-6.003, -10.005, -4.164], [-6.003, -6.003, -4.164], [-6.003, -2.001, -4.164], [-2.001, -2.001, -4.164], [-8.004, -10.005, -2.616], [-8.004, -6.003, -2.616], [-4.002, -10.005, -2.616], [-4.002, -6.003, -2.616], [-4.002, -2.001, -2.616], [-8.004, -2.001, -2.616], [-8.004, -8.004, -1.308], [-8.004, -4.002, -1.308], [-4.002, -8.004, -1.308], [-4.002, -4.002, -1.308], [-8.004, -12.006, -1.308], [0.0, 0.0, -1.308], [-10.005, -8.004, 0.0], [-2.001, -4.002, 0.0], [-6.003, -8.004, 0.0], [-6.003, -4.002, 0.0], [-10.005, -12.006, 0.0], [-6.003, -12.006, 0.0], [-10.005, -10.005, 1.549], [-2.001, -6.003, 1.549], [-6.003, -10.005, 1.549], [-6.003, -6.003, 1.549], [-6.003, -2.001, 1.549], [-2.001, -2.001, 1.549], [-8.004, -10.005, 3.098], [-8.004, -6.003, 3.098], [-4.002, -10.005, 3.098], [-4.002, -6.003, 3.098], [-4.002, -2.001, 3.098], [-8.004, -2.001, 3.098], [-8.004, -8.004, 4.406], [-8.004, -4.002, 4.406], [-4.002, -8.004, 4.406], [-4.002, -4.002, 4.406], [-8.004, -12.006, 4.406], [0.0, 0.0, 4.406], [-10.0, -7.925, 5.743], [-1.999, -4.072, 5.717], [-6.003, -8.034, 5.733], [-5.999, -4.08, 5.749], [-9.998, -11.997, 5.708], [-6.014, -11.937, 5.695], [-2.065, -1.99, 7.069], [-6.033, -2.024, 7.186], [-9.937, -9.956, 7.194], [-6.096, -10.001, 7.329], [-5.978, -6.094, 7.339], [-9.975, -5.969, 7.415], [-3.958, -9.958, 8.697], [-3.956, -2.278, 8.78], [-8.142, -1.94, 8.749], [-7.938, -6.069, 8.934], [-8.084, -10.046, 8.918], [-3.995, -6.002, 9.037], [-4.446, -0.202, 9.62], [-7.518, -3.971, 9.859], [-11.897, -11.919, 9.97], [-3.878, -8.106, 10.169], [-4.952, -4.091, 10.344], [-2.119, -2.112, 10.86], [-5.985, -0.316, 11.388], [-7.904, -6.758, 11.592], [-5.767, -11.392, 11.498], [-5.754, -8.782, 11.615], [-8.206, -10.179, 11.658], [-10.062, -8.245, 11.766], [-9.071, -4.282, 11.801], [-5.647, -5.741, 12.207], [-4.071, -2.714, 12.362], [-3.126, -5.803, 12.515], [-6.762, -3.342, 12.555], [-11.397, -10.475, 12.475], [-2.922, -0.602, 13.292], [-7.158, -8.623, 13.528], [-4.099, -8.293, 14.076], [-8.07, -1.043, 13.88], [-8.705, -5.526, 14.184], [-4.661, -4.057, 14.325], [-1.974, -3.109, 14.403], [-5.364, -1.087, 14.426], [-9.46, -8.206, 14.609], [-6.064, -6.4, 14.673], [-5.87, -10.557, 14.674], [-10.926, -10.713, 15.265], [-7.151, -3.537, 15.657], [-3.175, -5.931, 15.822], [-3.015, -1.011, 16.123], [-7.078, -8.442, 16.355], [-4.454, -3.528, 16.925], [-0.126, -0.989, 16.621], [-8.588, -10.773, 16.781], [-4.168, -8.43, 16.834], [-8.447, -5.89, 16.904], [-5.596, -1.134, 17.938], [-5.711, -10.765, 17.626], [-9.625, -8.378, 17.986], [-5.674, -6.03, 17.667], [-1.63, -3.368, 17.329], [-3.016, -5.867, 18.784], [-7.155, -3.444, 18.8], [-2.788, -1.193, 18.845], [-11.134, -10.819, 18.895], [-6.917, -8.369, 18.978], [-4.371, -3.49, 19.883], [-0.307, -1.173, 20.253], [-8.328, -10.792, 19.612], [-4.261, -8.261, 19.88], [-8.405, -5.969, 19.892], [-9.632, -8.392, 20.784], [-5.707, -5.869, 20.659], [-1.687, -3.576, 20.827], [-5.548, -1.122, 20.772], [-5.706, -10.759, 20.751]]}, "structure_relaxed_in_r2scan": {"lattice_angstrom": [[-8.004, 0.0, 0.0], [-4.002, -12.006, 0.0], [1.951, -0.424, 37.652]], "species": ["Au", "Au", "Au", "Au", "Au", "Sc", "Sc", "Sc", "Sc", "Sc", "Au", "Au", "Au", "Au", "Au", "Sc", "Sc", "Sc", "Sc", "Sc", "P", "P", "P", "P", "P", "P", "Sc", "In", "In", "In", "In", "In", "In", "P", "P", "P", "P", "P", "P", "Ga", "Ga", "Ga", "Ga", "Ga", "Ga", "P", "P", "P", "P", "P", "P", "In", "In", "In", "In", "In", "In", "P", "P", "P", "P", "P", "P", "Ga", "Ga", "Ga", "Ga", "Ga", "Ga", "P", "P", "P", "P", "P", "P", "In", "In", "In", "In", "In", "In", "P", "P", "P", "P", "P", "P", "Ga", "Ga", "Ga", "Ga", "Ga", "Ga", "P", "P", "P", "P", "P", "P", "In", "In", "In", "In", "In", "In", "P", "P", "P", "P", "P", "P", "Ga", "Ga", "Ga", "Ga", "Ga", "Sc", "P", "Sc", "P", "Ga", "Sc", "P", "P", "P", "P", "Sc", "Sc", "Sc", "Au", "P", "Au", "Au", "Au", "Au", "Sc", "Sc", "Sc", "Sc", "Sc", "Au", "Au", "Au", "Au", "Au", "Sc", "Sc", "Sc", "Sc", "Sc", "Au", "Au", "Au", "Au", "Au", "Sc", "Sc", "Sc", "Sc", "Sc", "Au", "Au", "Au", "Au", "Au", "Sc", "Sc", "Sc", "Sc", "Sc"], "cartesian_positions_angstrom": [[-4.991, -5.514, -15.912], [-4.927, -10.363, -15.835], [-8.889, -3.113, -15.85], [-9.018, -7.797, -15.677], [-4.836, -0.731, -15.585], [-10.218, -10.296, -14.908], [-6.317, -7.916, -14.881], [-2.164, -0.666, -14.6], [-6.225, -3.106, -14.691], [-2.4, -5.511, -14.69], [-7.646, -5.477, -14.297], [-7.524, -10.288, -14.242], [-7.484, -0.681, -14.158], [-3.627, -7.937, -14.192], [-3.453, -2.968, -14.095], [-4.905, -10.206, -12.808], [-5.295, -5.784, -12.776], [-8.975, -8.091, -12.695], [-4.884, -0.629, -12.569], [-8.808, -2.946, -12.486], [-3.017, -4.687, -12.292], [-10.347, -10.407, -12.245], [-6.067, -3.049, -11.964], [-8.98, -5.526, -12.091], [-6.46, -8.189, -11.882], [-2.304, -0.3, -11.794], [-4.278, -3.951, -10.212], [-6.176, -6.177, -10.032], [-6.17, -10.182, -10.044], [-6.112, -1.133, -9.92], [-1.903, -2.166, -9.862], [-10.118, -9.488, -9.878], [-9.939, -6.61, -9.83], [-4.004, -5.965, -8.37], [-4.051, -2.038, -8.369], [-4.13, -9.993, -8.412], [-8.087, -10.032, -8.393], [-7.95, -1.921, -8.294], [-7.988, -6.043, -8.292], [-7.991, -8.046, -7.016], [-7.943, -3.976, -7.063], [-4.06, -8.02, -7.055], [-3.947, -3.999, -6.976], [-8.045, -12.008, -7.052], [-0.04, 0.045, -7.009], [-10.034, -8.014, -5.74], [-1.935, -4.001, -5.713], [-6.011, -8.005, -5.699], [-5.97, -4.005, -5.71], [-10.028, -11.996, -5.712], [-6.05, -11.999, -5.72], [-10.005, -10.005, -4.164], [-2.001, -6.003, -4.164], [-6.003, -10.005, -4.164], [-6.003, -6.003, -4.164], [-6.003, -2.001, -4.164], [-2.001, -2.001, -4.164], [-8.004, -10.005, -2.616], [-8.004, -6.003, -2.616], [-4.002, -10.005, -2.616], [-4.002, -6.003, -2.616], [-4.002, -2.001, -2.616], [-8.004, -2.001, -2.616], [-8.004, -8.004, -1.308], [-8.004, -4.002, -1.308], [-4.002, -8.004, -1.308], [-4.002, -4.002, -1.308], [-8.004, -12.006, -1.308], [0.0, 0.0, -1.308], [-10.005, -8.004, 0.0], [-2.001, -4.002, 0.0], [-6.003, -8.004, 0.0], [-6.003, -4.002, 0.0], [-10.005, -12.006, 0.0], [-6.003, -12.006, 0.0], [-10.005, -10.005, 1.549], [-2.001, -6.003, 1.549], [-6.003, -10.005, 1.549], [-6.003, -6.003, 1.549], [-6.003, -2.001, 1.549], [-2.001, -2.001, 1.549], [-8.004, -10.005, 3.098], [-8.004, -6.003, 3.098], [-4.002, -10.005, 3.098], [-4.002, -6.003, 3.098], [-4.002, -2.001, 3.098], [-8.004, -2.001, 3.098], [-8.004, -8.004, 4.406], [-8.004, -4.002, 4.406], [-4.002, -8.004, 4.406], [-4.002, -4.002, 4.406], [-8.004, -12.006, 4.406], [0.0, 0.0, 4.406], [-9.999, -7.931, 5.732], [-1.999, -4.072, 5.71], [-6.007, -8.042, 5.723], [-6.002, -4.075, 5.751], [-9.999, -11.998, 5.705], [-6.018, -11.95, 5.698], [-2.067, -2.005, 7.107], [-6.027, -2.013, 7.216], [-9.922, -9.962, 7.219], [-6.102, -10.009, 7.352], [-5.962, -6.108, 7.352], [-9.979, -5.975, 7.43], [-3.951, -9.946, 8.68], [-3.975, -2.278, 8.787], [-8.13, -1.912, 8.76], [-7.937, -6.082, 8.919], [-8.082, -10.027, 8.937], [-3.996, -6.005, 9.022], [-4.328, -0.191, 9.711], [-7.516, -3.981, 9.844], [-11.893, -11.882, 9.987], [-3.886, -8.103, 10.19], [-4.948, -4.111, 10.361], [-2.108, -2.085, 10.843], [-6.017, -0.338, 11.395], [-7.929, -6.724, 11.597], [-5.81, -11.329, 11.478], [-5.796, -8.788, 11.566], [-8.251, -10.196, 11.76], [-10.056, -8.248, 11.791], [-9.068, -4.279, 11.785], [-5.622, -5.724, 12.169], [-4.069, -2.653, 12.324], [-3.111, -5.853, 12.568], [-6.754, -3.27, 12.53], [-11.413, -10.502, 12.505], [-2.892, -0.58, 13.275], [-7.142, -8.58, 13.545], [-4.101, -8.275, 14.055], [-8.085, -1.031, 13.876], [-8.68, -5.526, 14.168], [-4.666, -4.051, 14.255], [-1.958, -3.115, 14.344], [-5.367, -1.042, 14.413], [-9.482, -8.214, 14.604], [-6.04, -6.37, 14.681], [-5.85, -10.554, 14.681], [-10.914, -10.702, 15.276], [-7.146, -3.492, 15.618], [-3.147, -5.886, 15.786], [-3.036, -1.024, 16.091], [-7.076, -8.444, 16.289], [-4.463, -3.538, 16.904], [-0.134, -0.997, 16.613], [-8.586, -10.777, 16.784], [-4.168, -8.413, 16.836], [-8.422, -5.88, 16.901], [-5.595, -1.162, 17.935], [-5.73, -10.775, 17.575], [-9.612, -8.361, 17.958], [-5.668, -6.056, 17.657], [-1.634, -3.387, 17.259], [-2.997, -5.848, 18.748], [-7.167, -3.438, 18.781], [-2.786, -1.213, 18.815], [-11.149, -10.825, 18.844], [-6.916, -8.378, 18.926], [-4.388, -3.486, 19.913], [-0.305, -1.151, 20.256], [-8.343, -10.786, 19.617], [-4.267, -8.264, 19.88], [-8.408, -5.994, 19.964], [-9.647, -8.421, 20.75], [-5.707, -5.876, 20.648], [-1.693, -3.553, 20.806], [-5.54, -1.114, 20.781], [-5.704, -10.751, 20.734]]}}, {"contact_face": "(110)", "contact_strains_percent": [2.4, -3.5], "area_angstrom2": 96.1, "formula": "Au33Ga24In24P53Sc39", "electron_barrier_eV": 0.51, "hole_barrier_eV": 1.22, "interface_energy_J_per_m2": -0.13, "rough_electron_barriers_at_the_semiconductors_upper_and_lower_faces_from_the_field_in_its_middle_eV": [0.3, 0.72], "k_mesh": [4, 2, 1], "largest_force_eV_per_angstrom": 0.066, "relaxation_settled": true, "thickest_mixed_layer_angstrom": 2.8, "contact_atoms": 72, "contact_atoms_over_3.6_angstrom_from_the_semiconductors": 39, "structure_from_the_learned_potential": {"lattice_angstrom": [[8.004, 0.0, 0.0], [0.0, 12.006, 0.0], [-1.972, 2.416, 38.537]], "species": ["Sc", "Au", "Au", "Au", "Sc", "Au", "Sc", "Au", "Sc", "Sc", "Au", "Sc", "P", "P", "P", "P", "Sc", "Au", "Au", "Sc", "Au", "Sc", "Sc", "Sc", "P", "Sc", "Sc", "In", "In", "In", "In", "In", "In", "P", "P", "P", "P", "P", "P", "Ga", "Ga", "Ga", "Ga", "Ga", "Ga", "P", "P", "P", "P", "P", "P", "In", "In", "In", "In", "In", "In", "P", "P", "P", "P", "P", "P", "Ga", "Ga", "Ga", "Ga", "Ga", "Ga", "P", "P", "P", "P", "P", "P", "In", "In", "In", "In", "In", "In", "P", "P", "P", "P", "P", "P", "Ga", "Ga", "Ga", "Ga", "Ga", "Ga", "P", "P", "P", "P", "P", "P", "In", "In", "In", "In", "In", "In", "P", "P", "P", "P", "P", "P", "Ga", "Ga", "Ga", "Ga", "Ga", "Ga", "P", "P", "Sc", "Sc", "P", "P", "P", "P", "Sc", "Sc", "Sc", "Sc", "Sc", "Sc", "Au", "Au", "Au", "Au", "Au", "Au", "Au", "Au", "Au", "Au", "Au", "Au", "Sc", "Sc", "Sc", "Sc", "Sc", "Sc", "Sc", "Au", "Sc", "Au", "Sc", "Au", "Sc", "Au", "Sc", "Au", "Sc", "Au", "Sc", "Au", "Sc", "Au", "Sc", "Au", "Sc", "Au", "Sc", "Au", "Sc", "Au"], "cartesian_positions_angstrom": [[6.632, 7.529, -15.405], [3.998, 6.414, -15.272], [6.523, 4.468, -15.215], [6.489, 10.26, -14.986], [1.319, 5.566, -15.135], [3.752, 0.407, -14.831], [3.698, 9.612, -15.145], [1.108, 2.749, -14.982], [3.923, 3.358, -14.983], [1.004, 11.755, -15.013], [1.1, 8.8, -14.874], [6.65, 2.277, -13.245], [5.112, 8.55, -13.235], [0.251, 6.828, -13.167], [3.351, 5.101, -13.061], [7.376, 11.726, -12.972], [5.85, 5.911, -12.855], [2.135, 10.53, -12.669], [3.96, 1.979, -12.474], [2.685, 7.606, -12.543], [1.26, 1.426, -12.408], [4.905, 11.314, -12.312], [7.446, 9.1, -12.294], [1.019, 4.334, -12.189], [6.637, 4.095, -11.145], [4.112, 4.363, -10.583], [0.079, 11.855, -10.334], [5.732, 1.635, -10.104], [2.087, 9.405, -10.068], [1.819, 2.581, -9.925], [6.138, 6.681, -9.891], [5.944, 9.739, -9.815], [1.908, 6.327, -9.857], [7.863, 1.899, -8.418], [3.881, 2.092, -8.397], [4.053, 5.96, -8.376], [0.088, 10.03, -8.347], [3.928, 9.963, -8.343], [7.989, 6.064, -8.264], [0.025, 0.008, -6.98], [-0.039, 3.997, -7.066], [0.036, 8.008, -6.953], [3.977, 12.027, -7.086], [4.018, 4.012, -6.992], [4.022, 7.992, -7.016], [5.982, 0.002, -5.752], [6.01, 3.99, -5.713], [6.014, 8.013, -5.709], [2.025, 12.015, -5.716], [1.977, 3.991, -5.748], [2.039, 8.004, -5.695], [6.003, 10.005, -4.164], [6.003, 2.001, -4.164], [6.003, 6.003, -4.164], [2.001, 10.005, -4.164], [2.001, 2.001, -4.164], [2.001, 6.003, -4.164], [8.004, 10.005, -2.616], [0.0, 2.001, -2.616], [0.0, 6.003, -2.616], [4.002, 10.005, -2.616], [4.002, 2.001, -2.616], [4.002, 6.003, -2.616], [0.0, 0.0, -1.308], [0.0, 4.002, -1.308], [0.0, 8.004, -1.308], [4.002, 12.006, -1.308], [4.002, 4.002, -1.308], [4.002, 8.004, -1.308], [6.003, 0.0, 0.0], [6.003, 4.002, 0.0], [6.003, 8.004, 0.0], [2.001, 12.006, 0.0], [2.001, 4.002, 0.0], [2.001, 8.004, 0.0], [6.003, 10.005, 1.549], [6.003, 2.001, 1.549], [6.003, 6.003, 1.549], [2.001, 10.005, 1.549], [2.001, 2.001, 1.549], [2.001, 6.003, 1.549], [8.004, 10.005, 3.098], [0.0, 2.001, 3.098], [0.0, 6.003, 3.098], [4.002, 10.005, 3.098], [4.002, 2.001, 3.098], [4.002, 6.003, 3.098], [0.0, 0.0, 4.406], [0.0, 4.002, 4.406], [0.0, 8.004, 4.406], [4.002, 12.006, 4.406], [4.002, 4.002, 4.406], [4.002, 8.004, 4.406], [6.004, -0.004, 5.738], [5.989, 4.016, 5.716], [6.018, 7.977, 5.713], [2.001, 12.0, 5.731], [2.013, 4.023, 5.733], [1.99, 7.974, 5.731], [5.984, 2.027, 7.238], [2.038, 2.012, 7.239], [1.952, 9.985, 7.239], [6.019, 9.969, 7.228], [5.998, 5.999, 7.273], [1.997, 6.0, 7.309], [0.012, 2.191, 8.748], [3.987, 9.788, 8.732], [4.015, 1.979, 8.846], [7.979, 10.001, 8.843], [7.98, 5.882, 8.877], [4.018, 6.099, 8.876], [7.96, 0.257, 9.934], [4.047, 11.718, 9.92], [4.14, 4.18, 10.15], [7.857, 7.805, 10.146], [0.116, 3.984, 10.357], [3.874, 8.005, 10.347], [2.004, -0.032, 11.252], [5.996, 11.991, 11.466], [0.067, 10.169, 11.588], [3.908, 1.795, 11.582], [6.048, 3.792, 11.605], [5.937, 8.194, 11.602], [2.232, 3.989, 11.655], [1.766, 7.995, 11.643], [7.009, 1.823, 13.321], [4.893, 10.171, 13.316], [1.96, 6.0, 13.401], [7.285, 7.877, 13.79], [1.968, 11.995, 13.828], [4.617, 4.131, 13.752], [1.912, 2.942, 14.011], [2.022, 9.015, 14.022], [4.546, 7.109, 14.104], [7.371, 4.898, 14.066], [4.48, 1.075, 14.21], [7.416, 10.954, 14.182], [0.459, 1.129, 15.953], [5.994, 2.943, 15.97], [5.912, 9.106, 15.993], [3.414, 10.857, 16.002], [3.182, 5.056, 16.008], [0.756, 6.967, 16.027], [3.347, 8.027, 16.355], [5.973, 5.979, 16.258], [0.606, 3.98, 16.288], [5.917, 12.002, 16.393], [3.222, 2.058, 16.346], [0.667, 9.96, 16.295], [4.637, 10.015, 18.724], [7.327, 10.915, 18.752], [4.627, 3.987, 18.535], [7.273, 4.984, 18.772], [1.991, 12.014, 18.505], [4.568, 1.127, 18.864], [7.288, 7.95, 18.52], [1.904, 9.069, 18.745], [1.933, 5.966, 18.531], [4.696, 6.879, 18.753], [7.338, 1.983, 18.51], [2.027, 2.954, 18.9], [3.25, 7.971, 20.982], [6.022, 8.64, 20.952], [3.431, 2.293, 21.451], [6.126, 2.866, 20.813], [0.607, 9.998, 21.119], [3.242, 11.388, 20.952], [5.875, 5.742, 21.17], [0.545, 6.899, 20.939], [0.616, 3.963, 21.195], [3.132, 5.16, 20.877], [6.047, 12.035, 21.104], [0.748, 1.038, 20.844]]}, "structure_relaxed_in_r2scan": {"lattice_angstrom": [[8.004, 0.0, 0.0], [0.0, 12.006, 0.0], [-1.961, 2.43, 38.518]], "species": ["Sc", "Au", "Au", "Au", "Sc", "Au", "Sc", "Au", "Sc", "Sc", "Au", "Sc", "P", "P", "P", "P", "Sc", "Au", "Au", "Sc", "Au", "Sc", "Sc", "Sc", "P", "Sc", "Sc", "In", "In", "In", "In", "In", "In", "P", "P", "P", "P", "P", "P", "Ga", "Ga", "Ga", "Ga", "Ga", "Ga", "P", "P", "P", "P", "P", "P", "In", "In", "In", "In", "In", "In", "P", "P", "P", "P", "P", "P", "Ga", "Ga", "Ga", "Ga", "Ga", "Ga", "P", "P", "P", "P", "P", "P", "In", "In", "In", "In", "In", "In", "P", "P", "P", "P", "P", "P", "Ga", "Ga", "Ga", "Ga", "Ga", "Ga", "P", "P", "P", "P", "P", "P", "In", "In", "In", "In", "In", "In", "P", "P", "P", "P", "P", "P", "Ga", "Ga", "Ga", "Ga", "Ga", "Ga", "P", "P", "Sc", "Sc", "P", "P", "P", "P", "Sc", "Sc", "Sc", "Sc", "Sc", "Sc", "Au", "Au", "Au", "Au", "Au", "Au", "Au", "Au", "Au", "Au", "Au", "Au", "Sc", "Sc", "Sc", "Sc", "Sc", "Sc", "Sc", "Au", "Sc", "Au", "Sc", "Au", "Sc", "Au", "Sc", "Au", "Sc", "Au", "Sc", "Au", "Sc", "Au", "Sc", "Au", "Sc", "Au", "Sc", "Au", "Sc", "Au"], "cartesian_positions_angstrom": [[6.593, 7.563, -15.394], [4.015, 6.343, -15.299], [6.508, 4.509, -15.249], [6.482, 10.292, -14.939], [1.291, 5.577, -15.122], [3.748, 0.38, -14.834], [3.691, 9.581, -15.115], [1.122, 2.741, -14.98], [3.928, 3.346, -15.034], [1.028, 11.721, -14.998], [1.079, 8.807, -14.828], [6.656, 2.27, -13.258], [5.094, 8.586, -13.125], [0.274, 6.832, -13.093], [3.366, 5.063, -13.111], [7.374, 11.742, -12.952], [5.876, 5.888, -12.862], [2.109, 10.533, -12.607], [3.972, 1.947, -12.49], [2.719, 7.553, -12.504], [1.263, 1.428, -12.416], [4.901, 11.304, -12.3], [7.468, 9.137, -12.308], [1.035, 4.351, -12.173], [6.641, 4.038, -11.197], [4.098, 4.405, -10.63], [0.067, 11.877, -10.352], [5.705, 1.615, -10.14], [2.06, 9.407, -10.028], [1.859, 2.58, -9.941], [6.069, 6.729, -9.943], [5.972, 9.756, -9.801], [1.899, 6.353, -9.867], [7.874, 1.901, -8.433], [3.896, 2.057, -8.384], [4.035, 5.974, -8.361], [0.099, 10.036, -8.316], [3.938, 9.968, -8.348], [7.946, 6.067, -8.307], [0.048, 0.02, -6.986], [-0.046, 3.996, -7.103], [0.023, 7.997, -6.973], [3.995, 12.014, -7.089], [4.01, 4.001, -7.006], [4.012, 7.994, -7.025], [6.0, -0.002, -5.739], [6.008, 3.993, -5.711], [6.006, 8.014, -5.698], [2.039, 12.016, -5.7], [1.964, 3.995, -5.746], [2.025, 8.003, -5.692], [6.003, 10.005, -4.164], [6.003, 2.001, -4.164], [6.003, 6.003, -4.164], [2.001, 10.005, -4.164], [2.001, 2.001, -4.164], [2.001, 6.003, -4.164], [8.004, 10.005, -2.616], [0.0, 2.001, -2.616], [0.0, 6.003, -2.616], [4.002, 10.005, -2.616], [4.002, 2.001, -2.616], [4.002, 6.003, -2.616], [0.0, 0.0, -1.308], [0.0, 4.002, -1.308], [0.0, 8.004, -1.308], [4.002, 12.006, -1.308], [4.002, 4.002, -1.308], [4.002, 8.004, -1.308], [6.003, 0.0, 0.0], [6.003, 4.002, 0.0], [6.003, 8.004, 0.0], [2.001, 12.006, 0.0], [2.001, 4.002, 0.0], [2.001, 8.004, 0.0], [6.003, 10.005, 1.549], [6.003, 2.001, 1.549], [6.003, 6.003, 1.549], [2.001, 10.005, 1.549], [2.001, 2.001, 1.549], [2.001, 6.003, 1.549], [8.004, 10.005, 3.098], [0.0, 2.001, 3.098], [0.0, 6.003, 3.098], [4.002, 10.005, 3.098], [4.002, 2.001, 3.098], [4.002, 6.003, 3.098], [0.0, 0.0, 4.406], [0.0, 4.002, 4.406], [0.0, 8.004, 4.406], [4.002, 12.006, 4.406], [4.002, 4.002, 4.406], [4.002, 8.004, 4.406], [6.003, -0.001, 5.726], [5.992, 4.023, 5.708], [6.014, 7.975, 5.706], [2.0, 12.003, 5.716], [2.007, 4.024, 5.721], [1.992, 7.976, 5.72], [5.988, 2.031, 7.247], [2.031, 2.013, 7.248], [1.958, 9.986, 7.248], [6.014, 9.969, 7.24], [6.0, 5.999, 7.299], [1.996, 6.0, 7.326], [0.009, 2.177, 8.749], [3.987, 9.809, 8.734], [4.011, 2.006, 8.81], [7.982, 9.977, 8.813], [7.984, 5.896, 8.889], [4.012, 6.095, 8.883], [7.939, 0.198, 9.887], [4.053, 11.777, 9.884], [4.123, 4.155, 10.15], [7.867, 7.83, 10.165], [0.106, 3.974, 10.364], [3.884, 8.019, 10.355], [1.992, -0.015, 11.247], [5.996, 11.995, 11.482], [0.084, 10.164, 11.648], [3.896, 1.807, 11.633], [6.039, 3.789, 11.622], [5.94, 8.195, 11.627], [2.196, 4.004, 11.681], [1.809, 7.995, 11.676], [6.992, 1.774, 13.368], [4.927, 10.219, 13.367], [1.949, 6.007, 13.471], [7.247, 7.853, 13.84], [1.974, 11.992, 13.825], [4.65, 4.165, 13.78], [1.919, 2.95, 13.988], [2.03, 9.018, 14.008], [4.547, 7.125, 14.099], [7.377, 4.886, 14.034], [4.46, 1.055, 14.206], [7.446, 10.966, 14.178], [0.466, 1.147, 15.956], [5.982, 2.943, 15.964], [5.923, 9.131, 16.032], [3.419, 10.845, 16.023], [3.183, 5.044, 16.001], [0.757, 6.996, 16.041], [3.36, 8.025, 16.355], [5.984, 5.968, 16.263], [0.596, 3.984, 16.272], [5.925, 12.016, 16.414], [3.217, 2.09, 16.352], [0.673, 9.949, 16.302], [4.641, 10.03, 18.721], [7.343, 10.875, 18.778], [4.644, 3.988, 18.536], [7.303, 4.954, 18.814], [1.992, 12.026, 18.511], [4.58, 1.118, 18.874], [7.296, 7.927, 18.52], [1.905, 9.088, 18.718], [1.944, 5.96, 18.528], [4.716, 6.854, 18.767], [7.338, 1.988, 18.518], [2.024, 2.979, 18.903], [3.276, 7.979, 20.928], [6.038, 8.661, 20.937], [3.419, 2.267, 21.412], [6.12, 2.857, 20.824], [0.634, 10.009, 21.132], [3.238, 11.404, 20.955], [5.888, 5.744, 21.17], [0.556, 6.911, 20.974], [0.624, 3.945, 21.205], [3.15, 5.153, 20.863], [6.048, 12.033, 21.109], [0.746, 1.027, 20.824]]}}], "notes_on_the_results": {"notes": ["in cells 1, 2, 3 and 4 the two interfaces together are rich in the semiconductor's anions, as the search could choose among a face's endings and add atoms; a real contact with fewer to draw on could have another barrier", "in all of its cells the two crystals have mixed, so the interface isn't abrupt: the barrier there is that of the mixed layer found, and not of the contact's own crystal and face, and the interface energy includes the heat of that reaction, as far as this thin cell and short search let it go", "the search could add or remove atoms at the chemical potentials given, as if from a reservoir, and the interface energy includes what that gained; had the two crystals been their only source, with pure elements left over or the alloy's proportions shifted, the same cells would give 0.50 J/m², or less if those elements reacted in turn", "along (001) this ordered alloy is a stack of pure planes, and the search tried only three of each face's four endings, so which parent compound's layer meets the contact, and a surplus of up to a plane, may come from that limit or from only a slight preference"]}, "run_times": ["structure search with the learned potential PET-MAD, 6 runs (110 to 173 atoms): 405 to 729 s each on 16 vCPUs (AMD EPYC).", "r²SCAN relaxation in our DFT code, 4 runs (142 to 173 atoms): 145 to 212 s each on 16 vCPUs (AMD EPYC, Intel Xeon).", "r²SCAN single point in our DFT code (142 atoms): 1,009 s on 16 vCPUs (AMD EPYC).", "r²SCAN single point in our DFT code (172 atoms): 111 s on 60 vCPUs (AMD EPYC).", "r²SCAN single point in our DFT code, 2 runs (170 to 173 atoms): 140 to 304 s each on 16 vCPUs (AMD EPYC, Intel Xeon)."]}